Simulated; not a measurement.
{"formula": "BaZn(CO3)F2", "space_group": "P6_3/m", "property": "point defect", "of": {"defect": "Co on Zn's site"}, "method": {"name": "r²SCAN supercell at one k-point, searched from several starting structures in PBEsol, corrected for its size, and set against HSE06's band edges", "program": "VASP 6.6.1, with our DFT code for the band edges and the permittivity, and pydefect 0.10.1 for the correction", "known_error": "Twenty-nine levels of Ti to Cu, nearly all in tetrahedral semiconductors, were 0.2 eV from measured ones on average, but both in gaps of over 3.5 eV were 0.8 too high; formation energies were 0.5 eV off for Schottky and Frenkel pairs, nearly all in halides, and a like calculation of neutral oxygen vacancies was 0.8 eV off."}, "notes": ["Charges from +3 to −3 were calculated, in a supercell of 64 atoms whose images lie 9.7 Å apart. There, at one mean-value k-point, away from Γ, VASP relaxed 43 defect structures with PBEsol, and then, with r²SCAN, the best at each charge that the defect held. A relaxation stops, often at its first step in the second functional, once it is predicted to gain under 4 meV more in the first or 8 meV in the second, and that gain is counted. One that runs out of steps may have up to 50 meV left. The size correction (after Kumagai and Oba) uses a static permittivity of 7.8 to 11.6 by axis.", "Only the nearest neighbours are listed, so longer bonds may be left out.", "The remaining notes are on the crystal's structure and ground state.", "The gap in r²SCAN is typically 20 to 30% too narrow, by our tests."], "caution": "Some of these results are doubtful; see the notes after them.", "structure": {"cell": {"a": 4.853, "c": 9.812}, "sites": [["Ba", "2b", 0, 0, 0], ["Zn", "2c", "1/3", "2/3", 0.25], ["C", "2d", "2/3", "1/3", 0.25], ["O", "6h", 0.3777, 0.1036, 0.25], ["F", "4f", "1/3", "2/3", 0.0456]], "relaxed_in": "r²SCAN", "starting_structure": "a measured one from the Crystallography Open Database"}, "values": {"stable_charges": null, "transition_levels": null, "formation_energy_with_fermi_level_at_valence_band_top_eV": null, "formation_energy_with_fermi_level_in_mid_gap_eV": null}, "ground_state": {"method": "r²SCAN", "program": "our DFT code", "energy_above_hull_meV_per_atom": 0, "magnetic_order": "none"}, "notes_on_the_results": {"notes": ["The band edges are HSE06's, by our DFT code, 7.1 eV apart. Aligned by the mean electrostatic potential, HSE06's valence-band top lies 0.99 eV below r²SCAN's, and its conduction-band bottom 0.40 eV above r²SCAN's, whose gap is 5.76 eV with the supercell's settings. Unless it is said below, a deep level stays put while those edges move, so its depth changes by that edge's shift.", "The defect's levels aren't settled, since at a charge of +3 a run didn't finish or didn't settle.", "The study goes on without counting those runs of the defect, so none of the numbers below is settled. That leaves no calculated state at a charge of +3, though one there may be stable. It may lie far lower, so any formation energy below may be far too high, and any charge beyond those that were calculated is a guess. As the Fermi level rises through the gap, the defect's charge goes from +2 to +1, then 0, then −1, then −3. (+2/+1) lies 0.86 eV above the valence-band top and 6.29 eV below the conduction-band bottom. (+1/0) lies 1.89 eV above the valence-band top and 5.26 eV below the conduction-band bottom. (0/−1) lies 5.41 eV above the valence-band top and 1.74 eV below the conduction-band bottom. (−1/−3) lies 6.31 eV above the valence-band top and 0.83 eV below the conduction-band bottom. It takes more than one electron at once, but there the charge −2 lies 0.09 eV higher, so near that a negative U isn't shown.", "At a charge of +1, it has 2 F at 1.85 Å and 4 O at 1.91 to 1.99 Å, where Zn had 2 F at 2.01 Å and 3 O at 2.02 Å, and lies 0.3 Å off the site. At a charge of 0, with three unpaired electrons and 92% of the atoms' spin on one Co, it has 2 F at 1.97 to 2.07 Å and 3 O at 2.03 Å, where Zn had 2 F at 2.01 Å and 3 O at 2.02 Å. At a charge of +2, with one unpaired electron and 52% of the atoms' spin on one Co, it has 2 F at 1.80 Å and 4 O at 1.89 to 1.96 Å, where Zn had 2 F at 2.01 Å and 3 O at 2.02 Å, and lies 0.3 Å off the site. At a charge of −1, with two unpaired electrons and 94% of the atoms' spin on one Co, it has 3 O at 2.03 to 2.10 Å and 2 F at 2.19 Å, where Zn had 2 F at 2.01 Å and 3 O at 2.02 Å. At a charge of −3, with four unpaired electrons and 58% of the atoms' spin on one Co, it has 3 O at 2.03 to 2.11 Å and 2 F at 2.20 Å, where Zn had 2 F at 2.01 Å and 3 O at 2.02 Å.", "Formation energy, not settled: 0.00 eV with the Fermi level in mid-gap (−2.75 eV at the valence-band top and −3.40 eV at the conduction-band bottom), under the conditions of growth that favour the defect most, with chemical potentials, counted from the elements at 0 K, of −0.20 eV for Co and −1.32 eV for Zn, in equilibrium with solid BaF₂ from the Materials Project and solid CoCO₃ from the Materials Project. Where the energy is below zero, the defect would form until it had moved the Fermi level.", "At a charge of −1 the defect can capture a hole from the valence-band top, which frees 5.41 eV. Its luminescence isn't settled, since its levels aren't, so these numbers are only for information. The atoms then move, by 3.2 amu^½ Å in mass-weighted distance, and give 1.37 eV to phonons, so the emission peaks at 4.04 eV. Of that relaxation, 0.56 eV is the correction for the cell's size, mostly for the ions' polarisation beyond it. The motion and its forces are only those within the cell. By the forces that set off that motion, the phonons' mean energy is 62 meV, and so the Huang–Rhys factor is 22. That makes the band 0.69 eV wide at half its height in the cold, and 0.75 eV at 300 K. The two states' parabolas cross 3.0 eV up, which is the classical barrier to capture without light. Any error in HSE06's gap passes into these energies.", "At a charge of +3 and +2 at least one starting structure didn't settle, or rearranged the whole cell, and is left out. Where Co has a partly filled d or f shell, its levels are less sure, since r²SCAN misplaces such a shell. The spin isn't settled, since with two unpaired electrons the charge of −3 lies only about 0.02 eV higher than with four."]}, "run_times": {"this_property": ["Our DFT code, r²SCAN single point (16 atoms, 75 k-points): 8 s on 4 vCPUs (AMD EPYC).", "Our DFT code, HSE06 single point with band energies (16 atoms, 32 k-points, bands at 1 k-point): 26 s on 16 vCPUs (AMD EPYC).", "Our DFT code, r²SCAN single point with band energies (16 atoms, 108 k-points, bands at 4 k-points): 12 s on 4 vCPUs (AMD EPYC).", "Our DFT code, r²SCAN DFPT Γ-point phonons, permittivity and Born charges with their ground state (16 atoms, 75 k-points, further k-points of its own for the field's response): 21 s on 16 vCPUs (AMD EPYC).", "pydefect, finite-size charge corrections, 44 runs: 2 to 4 s each on 4 vCPUs, summing to 1.8 min.", "Its runs, timed or not, include those on the perfect crystal, and any on an element, but not those behind its hull of competing phases."]}}